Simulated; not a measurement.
{"formula": "PN2H", "space_group": "P2_12_12_1", "property": "electronic permittivity and Born charges", "method": {"name": "HSE06 perturbation theory, with the ions held, on the structure from r²SCAN", "program": "dft", "known_error": "In our tests of HSE06 on 19 crystals without moments, the electronic permittivity was typically 2% from the measured one, and at worst 35% too low, but no tested crystal was molecular or hydrogen-bonded."}, "notes": ["The indices and the reflectance, at normal incidence, hold well below the gap and above the vibrations, and the polarisability is by Clausius and Mossotti's relation. A single permittivity is a mean over directions, and the single index and the reflectance follow from the mean electronic permittivity. The principal indices are listed lowest first, and the birefringence is their spread.", "Tensors have x along a and y in the plane of a and b, and a Born tensor is that of the atom at its site's listed position, with a row for each direction of the field. An element's sites are numbered in the structure's order.", "The structure's stability wasn't tested in HSE06.", "The remaining notes are on the crystal's structure and ground state.", "The gap in r²SCAN is typically 20 to 30% too narrow, by our tests."], "values": {"electronic_permittivity": 3.44, "refractive_index": 1.85, "principal_refractive_indices": [1.804, 1.849, 1.91], "birefringence": 0.106, "reflectance_below_the_gap": 0.09, "electronic_polarisability_Å3_per_formula_unit": 4.15, "electronic_permittivity_tensor": [[3.65, 0, 0], [0, 3.25, 0], [0, 0, 3.42]], "born_charges_e": [{"site": "P", "mean": 3.87, "tensor": [[4.34, -0.81, 0.06], [0.77, 3.47, -0.17], [0.1, 0.06, 3.82]]}, {"site": "N1", "mean": -1.96, "tensor": [[-1.73, 0.11, 0.02], [0.02, -2.18, 0.94], [0.1, 0.86, -1.96]]}, {"site": "N2", "mean": -2.33, "tensor": [[-3.25, 0.04, 0.91], [0.06, -1.51, 0.01], [1.02, 0.12, -2.24]]}, {"site": "H", "mean": 0.41, "tensor": [[0.64, 0.07, 0.15], [0.13, 0.22, -0.01], [0.17, 0, 0.38]]}]}, "structure": {"cell": {"a": 4.682, "b": 4.697, "c": 7.045}, "sites": [["P", "4a", 0.0191, 0.2395, 0.3849], ["N", "4a", 0.1473, 0.4827, 0.2359], ["N", "4a", 0.2134, 0.8986, 0.9894], ["H", "4a", 0.1467, 0.5492, 0.6944]], "relaxed_in": "r²SCAN", "starting_structure": "a calculated one from the Materials Project"}, "ground_state": {"method": "r²SCAN", "program": "dft", "energy_above_hull_meV_per_atom": 0, "magnetic_order": "none"}, "run_times": {"this_property": ["HSE06 single point (16 atoms, 18 k-points): 6 s on 16 vCPUs (AMD EPYC).", "HSE06 DFPT permittivity and Born charges with their ground state (16 atoms, 18 k-points, further k-points of its own for the field's response): 19 s on 16 vCPUs (AMD EPYC).", "Together these used 6.7 vCPU-minutes."]}}